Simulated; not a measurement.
{"formula": "Zr5Pb3As", "space_group": "P6_3/mcm", "property": "electric field gradients and quadrupole couplings", "method": {"name": "r²SCAN", "program": "dft", "known_error": "In our tests on 74 crystals, 83 quadrupole couplings of various elements lay typically 10% from the measured ones, and within 25% four times in five, though small ones can be far off."}, "notes": ["The gradients are for atoms at rest. Vzz is the tensor's principal value of largest size. A coupling is the size of eQVzz/h, for the isotope's tabulated quadrupole moment Q (Stone, IAEA, INDC(NDS)-0833, 2021). A site's number counts its element's sites in the structure's order.", "Spin–orbit coupling is left out, which can move the gradients at and beside Pb. In our tests it moved some heavy elements' by next to nothing, and Bi's in Bi₂Se₃ by over half.", "We haven't compared a gradient at Pb with measurement, so the known error doesn't cover it."], "caution": "Some of these results are doubtful; see the notes after them.", "values": {"sites": {"Zr1": {"Vzz_1e21_V_per_m2": -2.41, "asymmetry": 0.0, "isotope": "91Zr", "quadrupole_coupling_size_MHz": 10.3, "highest_NQR_line_MHz": 3.08}, "Zr2": {"Vzz_1e21_V_per_m2": 2.7, "asymmetry": 0.54, "isotope": "91Zr", "quadrupole_coupling_size_MHz": 11.5, "highest_NQR_line_MHz": 3.28}, "Pb": {"Vzz_1e21_V_per_m2": 23.8, "asymmetry": 0.92}, "As": {"Vzz_1e21_V_per_m2": 7.71, "asymmetry": 0.0, "Vzz_axis": "along c (towards a neighbouring As)", "isotope": "75As", "quadrupole_coupling_size_MHz": 57.9, "highest_NQR_line_MHz": 29.0}}}, "structure": {"cell": {"a": 8.752, "c": 6.037}, "sites": [["Zr", "4d", "1/3", "2/3", 0], ["Zr", "6g", 0.2574, 0, 0.25], ["Pb", "6g", 0.6044, 0, 0.25], ["As", "2b", 0, 0, 0]], "relaxed_in": "r²SCAN", "starting_structure": "a calculated one from the Open Quantum Materials Database"}, "ground_state": {"method": "r²SCAN", "program": "dft", "energy_above_hull_meV_per_atom": 0, "magnetic_order": "none"}, "notes_on_the_results": {"notes": ["By Löwdin's projections, As's p orbital along the axis of Vzz holds 1.16 electrons, and the two across it 1.29 each on average. These counts move charge from anions to cations, so they compare only between sites with like neighbours, and to about 0.03 electron. In our tests an imbalance of under 0.2 electron followed the gradient poorly.", "At Zr1, Zr2 and Pb, a coarser mesh of k-points may change the gradient by up to a quarter, or by 0.04 × 10²¹ V/m² where it is small.", "Where the asymmetry is near 1, Vzz's sign and axis say little."]}, "run_times": {"this_property": ["r²SCAN single point with electric field gradients, 2 runs (18 atoms): 14 s (288 k-points) and 23 s (704 k-points) on 16 vCPUs (AMD EPYC).", "r²SCAN single point (18 atoms, 288 k-points): 22 s on 16 vCPUs (AMD EPYC).", "Together these used 16 vCPU-minutes."]}}